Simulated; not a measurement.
{"formula": "CaB4S7", "space_group": "Pmn2_1", "property": "phonon spectrum", "method": {"name": "harmonic phonons by finite displacements in r²SCAN", "program": "The DFT code for the forces and phonopy 4.13 for the interpolation, with our own scripts for the force constants and sums", "known_error": "In our tests of r²SCAN on insulators without moments, the highest optical frequency at Γ, without any longitudinal shift, was typically 1.3% from the measured one (91 crystals) and the entropy at 298 K 1.2% (62), with nine in ten within about 6 and 4%, but one soft polar mode was 30% too low."}, "notes": ["The force constants are from frozen waves at 8 distinct wavevectors, on a superlattice that is at least 10 Å across.", "The LO–TO splitting is from Born charges and ε∞ found by perturbation theory with r²SCAN.", "The sums over the modes are given whether or not the crystal survives to each temperature, and leave out anharmonicity and thermal expansion.", "An instability between the calculated wavevectors could be missed, as could a weak one to a uniform strain.", "The Debye temperature is that of a Debye spectrum with the same mean frequency, and can lie far from the usual one, which rests on the sound waves.", "The dispersion's lines are in the reciprocal axes of the conventional cell, and run from Γ up to the wave that doubles the primitive cell. A point with * is interpolated, which is least sure for the lowest branches, and can make a real mode imaginary. At ζ = 0 the longitudinal modes have their shift for that direction.", "Wavevectors q are in the reciprocal axes of the conventional cell.", "The remaining notes are on the crystal's structure and ground state.", "The gap in r²SCAN is typically 20 to 30% too narrow, by our tests."], "structure": {"cell": {"a": 13.165, "b": 5.469, "c": 5.27}, "sites": [["Ca", "2a", 0, 0.1569, 0], ["B", "4b", 0.1228, 0.6694, 0.3721], ["B", "4b", 0.2475, 0.1744, 0.389], ["S", "2a", 0, 0.8238, 0.4878], ["S", "4b", 0.1232, 0.3328, 0.4668], ["S", "4b", 0.1255, 0.7124, 1.0106], ["S", "4b", 0.2402, 0.8385, 0.5111]], "relaxed_in": "r²SCAN", "starting_structure": "a calculated one from the Alexandria database"}, "values": {"has_imaginary_modes": false, "highest_frequency_cm-1": 785, "optical_frequencies_at_gamma_cm-1": [59, 67, 73, 83, 94, 108, 117, 131, 149, 156, 159, 161, 176, 177, 185, 191, 207, 218, 234, 240, 250, 254, 257, 266, 266, 284, 287, 294, 303, 326, 329, 344, 345, 355, 356, 362, 385, 388, 394, 409, 416, 441, 442, 444, 445, 571, 576, 577, 581, 611, 620, 632, 634, 636, 640, 668, 669, 672, 677, 678, 684, 692, 694, 695, 710, 740, 746, 747, 780], "frequencies_at_zone_boundary_cm-1": {"q = (1/2, 0, 0)": [46, 46, 49, 49, 68, 68, 83, 83, 104, 104, 145, 145, 164, 164, 175, 175, 185, 185, 196, 196, 221, 221, 244, 244, 259, 259, 274, 274, 280, 280, 293, 293, 331, 331, 344, 344, 357, 357, 373, 373, 390, 390, 412, 412, 442, 442, 445, 445, 576, 576, 577, 577, 615, 615, 637, 637, 640, 640, 668, 668, 675, 675, 682, 682, 694, 694, 703, 703, 743, 743, 778, 778], "q = (0, 1/2, 0)": [64, 65, 86, 91, 108, 113, 116, 117, 124, 134, 153, 160, 170, 174, 175, 179, 187, 202, 212, 214, 216, 223, 226, 231, 234, 248, 251, 259, 274, 277, 293, 296, 301, 326, 331, 335, 343, 356, 364, 371, 381, 390, 400, 417, 430, 434, 448, 451, 558, 566, 574, 575, 606, 620, 635, 639, 656, 659, 670, 672, 676, 679, 684, 692, 696, 700, 701, 719, 749, 753, 775, 784], "q = (1/2, 1/2, 0)": [64, 64, 90, 90, 109, 109, 116, 116, 136, 136, 157, 157, 168, 168, 180, 180, 194, 194, 212, 212, 217, 217, 226, 226, 236, 236, 259, 259, 277, 277, 298, 298, 312, 312, 333, 333, 349, 349, 374, 374, 378, 378, 411, 411, 432, 432, 450, 450, 562, 562, 575, 575, 613, 613, 637, 637, 662, 662, 664, 664, 681, 681, 691, 691, 692, 692, 711, 711, 751, 751, 780, 780], "q = (1/2, 0, 1/2)": [79, 79, 85, 85, 105, 105, 126, 126, 132, 132, 158, 158, 169, 169, 170, 170, 189, 189, 208, 208, 233, 233, 238, 238, 261, 261, 265, 265, 273, 273, 283, 283, 300, 300, 323, 323, 344, 344, 365, 365, 385, 385, 395, 395, 452, 452, 461, 461, 569, 569, 576, 576, 629, 629, 634, 634, 650, 650, 680, 680, 687, 687, 690, 690, 696, 696, 710, 710, 757, 757, 763, 763], "q = (0, 0, 1/2)": [80, 80, 86, 86, 103, 103, 124, 124, 128, 128, 165, 165, 168, 168, 174, 174, 176, 176, 224, 224, 225, 225, 241, 241, 262, 262, 263, 263, 276, 276, 278, 278, 296, 296, 326, 326, 347, 347, 363, 363, 388, 388, 392, 392, 456, 456, 458, 458, 566, 566, 578, 578, 625, 625, 644, 644, 644, 644, 683, 683, 684, 684, 691, 691, 694, 694, 711, 711, 755, 755, 764, 764], "q = (0, 1/2, 1/2)": [82, 82, 89, 89, 100, 100, 150, 150, 159, 159, 178, 178, 179, 179, 190, 190, 197, 197, 224, 224, 229, 229, 249, 249, 250, 250, 271, 271, 277, 277, 286, 286, 288, 288, 299, 299, 311, 311, 316, 316, 400, 400, 419, 419, 442, 442, 444, 444, 563, 563, 570, 570, 618, 618, 634, 634, 636, 636, 674, 674, 687, 687, 707, 707, 710, 710, 724, 724, 776, 776, 777, 777], "q = (1/2, 1/2, 1/2)": [82, 82, 89, 89, 100, 100, 147, 147, 169, 169, 174, 174, 175, 175, 190, 190, 198, 198, 221, 221, 239, 239, 248, 248, 255, 255, 267, 267, 270, 270, 283, 283, 293, 293, 300, 300, 307, 307, 319, 319, 399, 399, 423, 423, 439, 439, 445, 445, 564, 564, 568, 568, 620, 620, 630, 630, 639, 639, 673, 673, 686, 686, 708, 708, 711, 711, 723, 723, 774, 774, 778, 778]}, "dispersion_cm-1": {"(ζ, 0, 0)": {"ζ = 0": [0, 0, 0, 59, 67, 83, 88, 94, 108, 117, 147, 149, 156, 159, 161, 176, 185, 185, 191, 207, 218, 235, 240, 250, 254, 257, 266, 266, 284, 287, 294, 303, 326, 329, 344, 345, 355, 356, 363, 385, 388, 394, 409, 416, 441, 442, 444, 445, 571, 576, 577, 581, 611, 620, 634, 636, 639, 645, 668, 669, 672, 678, 681, 684, 692, 694, 696, 710, 740, 746, 776, 780], "ζ = 1/4*": [25, 25, 39, 58, 67, 75, 77, 100, 106, 109, 143, 150, 157, 162, 164, 184, 184, 186, 188, 204, 219, 227, 244, 244, 257, 261, 267, 270, 284, 286, 288, 301, 327, 331, 343, 347, 356, 357, 364, 382, 389, 392, 410, 415, 442, 442, 444, 445, 573, 576, 577, 580, 612, 618, 635, 637, 639, 643, 668, 669, 672, 677, 681, 683, 693, 694, 698, 708, 741, 745, 776, 779], "ζ = 1/2": [46, 46, 49, 49, 68, 68, 83, 83, 104, 104, 145, 145, 164, 164, 175, 175, 185, 185, 196, 196, 221, 221, 244, 244, 259, 259, 274, 274, 280, 280, 293, 293, 331, 331, 344, 344, 357, 357, 373, 373, 390, 390, 412, 412, 442, 442, 445, 445, 576, 576, 577, 577, 615, 615, 637, 637, 640, 640, 668, 668, 675, 675, 682, 682, 694, 694, 703, 703, 743, 743, 778, 778]}, "(0, ζ, 0)": {"ζ = 0": [0, 0, 0, 61, 67, 73, 83, 94, 117, 128, 131, 149, 156, 160, 161, 176, 177, 189, 191, 207, 218, 234, 240, 250, 254, 257, 266, 272, 284, 288, 294, 303, 326, 329, 344, 345, 355, 356, 362, 385, 388, 394, 409, 416, 441, 442, 444, 445, 571, 576, 577, 582, 611, 620, 632, 636, 637, 640, 668, 672, 677, 678, 680, 684, 694, 695, 706, 725, 740, 746, 747, 780], "ζ = 1/4*": [55, 59, 62, 72, 90, 98, 102, 104, 115, 136, 145, 148, 154, 164, 176, 178, 180, 185, 202, 216, 217, 224, 234, 239, 248, 251, 258, 267, 278, 280, 292, 297, 320, 325, 342, 343, 353, 357, 371, 375, 380, 398, 402, 410, 435, 436, 448, 449, 563, 571, 577, 577, 608, 620, 633, 641, 654, 657, 664, 666, 674, 676, 679, 687, 698, 700, 703, 721, 743, 751, 762, 781], "ζ = 1/2": [64, 65, 86, 91, 108, 113, 116, 117, 124, 134, 153, 160, 170, 174, 175, 179, 187, 202, 212, 214, 216, 223, 226, 231, 234, 248, 251, 259, 274, 277, 293, 296, 301, 326, 331, 335, 343, 356, 364, 371, 381, 390, 400, 417, 430, 434, 448, 451, 558, 566, 574, 575, 606, 620, 635, 639, 656, 659, 670, 672, 676, 679, 684, 692, 696, 700, 701, 719, 749, 753, 775, 784]}, "(0, 0, ζ)": {"ζ = 0": [0, 0, 0, 59, 73, 83, 91, 107, 108, 117, 131, 149, 156, 159, 161, 176, 177, 185, 194, 210, 218, 234, 240, 250, 254, 257, 266, 266, 284, 287, 294, 303, 327, 329, 344, 345, 355, 356, 362, 385, 388, 394, 409, 416, 441, 442, 444, 445, 571, 576, 581, 585, 611, 623, 632, 634, 636, 640, 669, 670, 677, 678, 684, 692, 693, 695, 702, 710, 740, 746, 747, 780], "ζ = 1/4*": [51, 57, 84, 86, 94, 95, 98, 107, 136, 139, 142, 143, 149, 157, 173, 175, 176, 185, 204, 208, 209, 231, 244, 248, 249, 255, 257, 265, 284, 286, 296, 298, 319, 322, 326, 344, 349, 352, 359, 361, 378, 379, 417, 420, 437, 444, 454, 455, 567, 572, 580, 581, 614, 629, 631, 642, 654, 656, 665, 670, 675, 680, 687, 694, 695, 699, 701, 712, 746, 752, 752, 774], "ζ = 1/2": [80, 80, 86, 86, 103, 103, 124, 124, 128, 128, 165, 165, 168, 168, 174, 174, 176, 176, 224, 224, 225, 225, 241, 241, 262, 262, 263, 263, 276, 276, 278, 278, 296, 296, 326, 326, 347, 347, 363, 363, 388, 388, 392, 392, 456, 456, 458, 458, 566, 566, 578, 578, 625, 625, 644, 644, 644, 644, 683, 683, 684, 684, 691, 691, 694, 694, 711, 711, 755, 755, 764, 764]}}, "density_of_states": {"bin_width_cm-1": 40, "percent_of_modes": [0, 3, 7, 6, 9, 7, 8, 7, 6, 4, 4, 4, 0, 0, 5, 5, 7, 10, 2, 3]}, "mean_frequency_cm-1": 389, "mean_frequency_by_element_cm-1": {"Ca": 107, "B": 601, "S": 308}, "debye_temperature_of_the_mean_frequency_K": 746, "widest_gap_cm-1": 97, "branch_groups": [{"branches": 48, "range_cm-1": [0, 461], "kinetic_energy_percent": {"S": 79, "Ca": 12}}, {"branches": 4, "range_cm-1": [558, 585], "kinetic_energy_percent": {"B": 78, "S": 22}}, {"branches": 16, "range_cm-1": [606, 725], "kinetic_energy_percent": {"B": 84, "S": 16}}, {"branches": 4, "range_cm-1": [740, 785], "kinetic_energy_percent": {"B": 86, "S": 14}}], "zero_point_energy_meV_per_atom": 72.4, "vibrational_free_energy_meV_per_atom": {"50 K": 72, "100 K": 71, "200 K": 63, "298 K": 47, "600 K": -34, "1000 K": -197}, "vibrational_entropy_J_per_K_mol_atoms": {"50 K": 1.1, "100 K": 4.3, "200 K": 11.7, "298 K": 18.2, "600 K": 32.8, "1000 K": 44.8}, "isochoric_heat_capacity_J_per_K_mol_atoms": {"50 K": 2.6, "100 K": 7.3, "200 K": 14.2, "298 K": 18.3, "600 K": 22.8, "1000 K": 24.1}, "isochoric_specific_heat_at_298_K_J_per_g_K": 0.712, "mean_on_site_force_constant_N_per_m": {"Ca": 32, "B": 248, "S": 223}, "rms_displacement_along_one_axis_at_298_K_Å": {"Ca": 0.149, "B": 0.078, "S": 0.078}, "rms_displacement_along_one_axis_at_0_K_Å": {"Ca": 0.067, "B": 0.057, "S": 0.047}, "rms_displacement_by_axis_at_298_K_Å": {"Ca": {"a": 0.14, "b": 0.13, "c": 0.172}, "B": {"a": 0.078, "b": 0.078, "c": 0.077}, "S": {"a": 0.076, "b": 0.081, "c": 0.076}}}, "ground_state": {"method": "r²SCAN", "program": "dft", "energy_above_hull_meV_per_atom": 43, "magnetic_order": "none"}, "notes_on_the_results": {"notes": ["The optical frequencies at Γ are without the shift of the longitudinal modes, which takes none above the highest.", "The zone's boundary is listed only where a wave doubles the cell. The softest mode there has 66% of its kinetic energy on S, 22% on Ca and 12% on B. Ca moves furthest."]}, "run_times": {"this_property": ["r²SCAN single point (24 atoms, 64 k-points): 37 s on 4 vCPUs (Intel Xeon).", "r²SCAN single point, 169 runs: from 6 s (24 atoms, 64 k-points) to 95 s (48 atoms, 32 k-points) on 16 vCPUs, summing to 91 min.", "r²SCAN DFPT permittivity and Born charges with their ground state (24 atoms, 36 k-points, further k-points of its own for the field's response): 22 s on 16 vCPUs (AMD EPYC).", "phonopy, phonon spectrum and thermal properties from given force constants (24 atoms): 4 s on 4 vCPUs (AMD EPYC).", "phonopy, phonon density of states from given force constants (24 atoms): 3 s on 4 vCPUs (AMD EPYC).", "phonopy, phonon dispersion from given force constants (24 atoms): 2 s on 4 vCPUs (AMD EPYC).", "Together these used 24 vCPU-hours."]}}